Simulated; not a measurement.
{"material": "amorphous Si₅₀Ca₂₇Al₂₃ oxide", "nominal_atomic_percent": {"Al": 8.8, "Ca": 10.33, "O": 61.76, "Si": 19.12}, "how_its_cells_were_made": "The learned potential PET-MAD-S 1.6 cooled 6 melts of about 99 atoms (starting temperature 3700 to 4300 K) at 81 to 95 K/ps, with its pressure corrected to DFT's, to 45% of their starting temperature, and then to 300 K in a few ps. VASP, in r²SCAN+rVV10 without spin, then relaxed each glass's atoms and volume at 0 K. Springs kept the hot anions from pairing. So fast a quench leaves more disorder than a real glass has, and the composition may really crystallise or unmix.", "cell": "Number 1 of 6. One cell's values scatter about the glass's.", "atoms_in_the_cell": {"Al": 8, "Ca": 10, "O": 60, "Si": 19}, "structure": {"method": "A learned potential's quench, last relaxed in r²SCAN+rVV10 by our DFT code.", "cubic_cell_side_angstrom": 11.045, "positions_angstrom": {"Al": [[8.54, 9.78, 6.33], [2.69, 7.79, 4.82], [5.78, 1.21, 4.41], [1.74, 10.23, 5.96], [3.17, 3.61, 1.05], [10.13, 10.77, 9.68], [8.89, 9.19, 2.04], [5.38, 7.05, 5.0]], "Ca": [[9.81, 6.2, 1.85], [4.64, 7.39, 9.05], [3.66, 0.72, 1.61], [3.76, 1.71, 9.2], [7.47, 0.78, 0.91], [4.41, 7.67, 1.51], [0.45, 2.62, 10.08], [7.52, 7.11, 7.1], [2.01, 5.63, 3.23], [4.95, 10.06, 6.68]], "O": [[1.92, 1.48, 3.78], [9.4, 3.21, 10.6], [6.53, 1.76, 2.93], [9.57, 8.43, 6.8], [8.26, 5.56, 0.01], [7.4, 9.67, 7.73], [6.08, 9.36, 9.98], [6.53, 1.23, 5.98], [0.23, 4.8, 6.61], [8.79, 5.29, 3.53], [6.26, 4.47, 3.2], [6.8, 6.02, 5.2], [0.68, 9.96, 4.59], [0.18, 3.55, 4.15], [1.83, 4.87, 10.15], [2.21, 3.29, 5.63], [0.89, 6.24, 1.18], [10.9, 2.22, 6.36], [2.95, 7.29, 10.55], [4.25, 4.21, 9.17], [0.89, 9.67, 7.33], [5.4, 7.87, 6.57], [6.83, 3.72, 9.75], [4.31, 2.1, 4.55], [8.44, 2.43, 7.42], [3.11, 9.17, 5.71], [5.41, 10.57, 4.19], [5.74, 8.06, 3.54], [9.32, 0.23, 6.23], [0.18, 0.42, 10.86], [11.02, 1.77, 2.06], [0.41, 7.08, 7.95], [7.58, 3.56, 5.25], [10.36, 9.12, 9.24], [3.83, 6.54, 4.38], [4.12, 10.53, 8.93], [4.67, 3.0, 1.67], [9.49, 10.76, 1.57], [2.69, 0.69, 6.18], [1.96, 8.11, 3.21], [8.4, 7.85, 1.03], [1.06, 10.33, 2.03], [10.33, 1.06, 8.58], [8.38, 10.58, 10.09], [5.95, 6.93, 0.08], [7.58, 9.26, 5.0], [3.31, 5.39, 1.17], [5.92, 3.32, 7.39], [1.88, 3.59, 2.27], [4.11, 9.77, 0.62], [2.05, 3.0, 8.42], [5.38, 0.79, 10.87], [2.54, 5.62, 7.68], [6.16, 5.86, 8.34], [1.43, 6.75, 5.48], [10.32, 8.48, 2.81], [7.32, 9.89, 2.45], [7.93, 7.8, 9.51], [2.69, 2.22, 0.09], [7.32, 3.23, 1.1]], "Si": [[0.59, 3.48, 5.75], [10.99, 0.28, 1.39], [4.86, 10.37, 10.37], [7.52, 7.04, 10.95], [10.85, 8.6, 7.81], [7.46, 4.87, 4.27], [9.72, 1.45, 7.15], [6.15, 3.2, 2.24], [7.13, 2.64, 6.5], [6.52, 9.44, 3.79], [2.85, 1.87, 5.11], [7.56, 9.41, 9.31], [2.15, 6.11, 0.19], [5.84, 4.35, 8.65], [8.02, 3.93, 10.82], [0.72, 9.18, 3.2], [0.94, 2.58, 3.07], [1.16, 6.11, 6.92], [2.65, 4.42, 8.78]]}}, "density": {"method": "The volume that VASP's r²SCAN+rVV10 gave after the learned potential's quench.", "known_error": "It was 4% from the measured density (root mean square) in 45 oxide glasses and dense films.", "g_per_cm3": 2.6}, "thermal_conductivity": {"method": "Calculated by the harmonic theory of Allen and Feldman, in r²SCAN+rVV10 without spin, by our plane-wave PAW DFT code. That relaxed the cell's atoms again at its volume, to 0.003 eV/Å, and found its force constants by perturbation theory, at 500 eV and Γ. They were interpolated to 4×4×4 wavevectors, with the long-ranged forces of the Born charges. A mode's diffusivity sums its couplings to the others by the heat flux, and we gave that sum's delta function a Gaussian's standard deviation of 1.4 meV, which is four spacings of the lower half of the modes. The modes have Bose–Einstein statistics, and the structure is frozen at every temperature. Anharmonicity, the long free paths of sound waves, any electrons' heat and a film's interfaces are left out.", "known_error": "It usually reads low, and it failed its check on films. For about 55 bulk oxide glasses at room temperature, it gave a median 0.8 of the measured value, and 0.65 to 1.1 for eight in ten. About a quarter of those were measured as diffusivities, which we multiplied by our own heat capacities. For 19 oxide and nitride films the median was 0.8 too, but that range was 0.5 to 1.6, and it predicted the changes between one laboratory's films no better than assuming none. In–Zn and In–Ga–Zn oxides read 0.45 to 0.75, and no oxide of Hf or Zr could be checked. Other temperatures are nearly unchecked, and the cold values can be much lower still, as Si₃N₄'s was at 100 K.", "at_300_k_w_per_m_k": 0.852, "along_x_y_and_z_at_300_k_w_per_m_k": [0.811, 0.887, 0.859], "by_temperature_w_per_m_k": {"100 K": 0.442, "150 K": 0.606, "200 K": 0.717, "250 K": 0.795, "300 K": 0.852, "400 K": 0.929, "500 K": 0.977, "600 K": 1.01}}, "dielectric_response": {"method": "Perturbation theory in r²SCAN+rVV10 by our DFT code, on a shifted 2×2×2 mesh, with the ions' part from the harmonic modes at Γ. One soft mode can dominate that part in a cell.", "known_error": "These weren't themselves checked against measurements. In 356 oxide cells both constants were a median 2% above those of a method in VASP, whose static constant erred by about 25% against measured oxides. That one was 1.6 to 1.8 times too high for five of nine films with much La or Zr, and only 0.4 to 0.6 of the four highest measured constants, those of Nb₂O₅, SrTa₂O₆, LaLuO₃ and a bismuth borate.", "electronic_dielectric_constant": 2.48, "static_dielectric_constant": 7.31, "mean_born_charges_e": {"Al": 2.59, "Ca": 2.34, "O": -1.72, "Si": 3.1}}, "run_times": ["r²SCAN+rVV10 relaxation, perturbation theory with a field and Allen–Feldman sums in our DFT code (97 atoms): 411 s on 16 vCPUs (AMD EPYC)."]}